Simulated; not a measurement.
{"material": "amorphous Si₅₆B₂₉Al₁₅ oxynitride with 30% N", "family": "silicate glasses and oxynitrides", "design": {"base": "Si", "second": "B", "second_percent": 29, "third": "Al", "third_percent": 15, "fourth": null, "fourth_percent": 0, "nitrogen": 30}, "nominal_atomic_percent": {"Al": 5.89, "B": 11.38, "N": 18.23, "O": 42.53, "Si": 21.98}, "method": "The learned potential PET-MAD-S 1.6 cooled 6 melts of about 102 atoms (starting temperature 3900 to 4500 K) at 110 to 120 K/ps, with its pressure corrected to DFT's, to 45% of their starting temperature, and then to 300 K in a few ps. r²SCAN+rVV10 then relaxed each glass's atoms and volume at 0 K. Springs kept the hot anions from pairing. So fast a quench leaves more disorder than a real glass has, and the composition may really crystallise or unmix. VASP then calculated the cells in r²SCAN+rVV10 at one k-point, without spin. A cell counts as relaxed if no force is over 0.15 eV/Å. A learned potential proposes how the ions follow a strain or a field, and directions in which it slides are pinned. That can leave one cell's modulus a fifth too high. The moduli are Voigt's averages, an upper bound. Neighbours are counted within 1.32 times the cation's usual distance to its three nearest anions, and their means are over the cations. The mean bond length averages each kind of bond's median. The formation energy is from the elements' crystals and molecules, whose runs had their own cutoff and k-meshes, with no correction. The electrons' responses are plain r²SCAN's. The spectrum is of independent electrons on a finer mesh, with the empty bands raised by HSE06's shift. Tauc's line is fitted where α is 30,000 to 200,000 per cm, and no gap is given where it ends well below the cells' lowest transitions. The index is at 633 nm, from ε∞ in a finite field, with that spectrum's dispersion.", "check_against_measurements": {"summary": "Against measurements on dense films and bulk glasses of oxides and oxynitrides, this method's mean error, and its root-mean-square error in a change, were: density 1% low and 5% (45 cases); Young's modulus 18% low and 21% (29 cases); index 1% high and 3% (34 cases); dielectric constant κ 3% low and 37% (76 cases); Tauc gap 13% low and 23% (31 cases, and 1 with no value). Over amorphous materials of all sorts, they were 1% high and 2% for 50 bond lengths, and 1% high and 13% for 53 coordination numbers. No formation energy or thermal conductivity was compared.", "properties": {"density": {"bar": "met", "least_change_taken_as_resolved": "12%"}, "Young's modulus": {"bar": "missed, with an error in a change of 21% (23% among films), against a bar of 11% and 64% for predicting no change", "least_change_taken_as_resolved": "26%"}, "refractive index": {"bar": "missed, with an error in a change of 4.1% among films, against a bar of 3.5% and 19% for predicting no change", "least_change_taken_as_resolved": "7%"}, "dielectric constant κ": {"bar": "missed, with an error in a change of 37% (45% among films), against a bar of 15% and 90% for predicting no change", "least_change_taken_as_resolved": "57%"}, "Tauc gap": {"bar": "missed, with an error in a change of 23%, against a bar of 9% and 39% for predicting no change", "least_change_taken_as_resolved": "26%"}, "mean bond length": {"bar": "missed, with an error in a change of 2.7% among films, against a bar of 2% and 22% for predicting no change", "least_change_taken_as_resolved": "4%"}, "mean coordination number": {"bar": "missed, with an error in a change of 13% (15% among films), against a bar of 10% and 69% for predicting no change", "least_change_taken_as_resolved": "17%"}}}, "caution": "Some of these results are doubtful; see the notes after them.", "density_g_per_cm3": {"mean": 2.376, "standard_error": 0.077, "cells": 6}, "youngs_modulus_gpa": {"mean": 95.005, "standard_error": 8.185, "cells": 6}, "refractive_index": {"mean": 1.635, "standard_error": 0.02, "cells": 4}, "static_dielectric_constant": {"mean": 5.102, "standard_error": 0.209, "cells": 4}, "tauc_gap_ev": {"mean": 5.424, "standard_error": 0.18, "cells": 4}, "mean_coordination": {"mean": 3.69, "standard_error": 0.005, "cells": 6}, "mean_bond_length_angstrom": {"mean": 1.625, "standard_error": 0.003, "cells": 6}, "formation_energy_ev_per_atom": {"mean": -2.234, "standard_error": 0.008, "cells": 6}, "reuss_lower_bound_on_youngs_modulus_gpa": 83.188, "neighbours": {"Al": {"N": {"number": 1.417, "median_distance_angstrom": 1.867}, "O": {"number": 2.694, "median_distance_angstrom": 1.772}}, "B": {"N": {"number": 1.377, "median_distance_angstrom": 1.443}, "O": {"number": 1.536, "median_distance_angstrom": 1.372}}, "N": {"Al": {"number": 0.459, "median_distance_angstrom": 1.867}, "B": {"number": 0.856, "median_distance_angstrom": 1.443}, "Si": {"number": 1.667, "median_distance_angstrom": 1.724}}, "O": {"Al": {"number": 0.375, "median_distance_angstrom": 1.772}, "B": {"number": 0.409, "median_distance_angstrom": 1.372}, "Si": {"number": 1.344, "median_distance_angstrom": 1.624}}, "Si": {"N": {"number": 1.381, "median_distance_angstrom": 1.724}, "O": {"number": 2.597, "median_distance_angstrom": 1.624}}}, "spectrum": {"note": "Near and below the gap it includes the defect states that so fast a quench leaves.", "photon_energy_ev": [4.4, 4.9, 5.4, 5.9, 6.4, 6.9, 7.4, 7.9, 8.4], "epsilon_2": [0.007, 0.011, 0.053, 0.114, 0.271, 0.379, 0.609, 0.983, 1.321]}, "notes_on_the_results": {"known_limit": "Over the 6 cells of amorphous Si₅₆B₂₉Al₁₅ oxynitride with 30% N, 9 of the 69 B atoms have only two neighbours. The learned potential's fast quench often leaves such atoms, so boron's coordination here, and the properties that depend on it, needn't be a real glass's.", "remarks": ["HSE06's highest filled and lowest empty levels at Γ, which may be a defect's, lie 5.11, 5.49, 4.34, 4.58 eV apart in the cells. It puts the six levels on each side of the gap 0.98 eV further apart, on average, than r²SCAN does.", "Tauc's line is fitted to the cells' mean r²SCAN spectrum of independent electrons, raised by that much, where α is 30,000 to 200,000 cm⁻¹. α first reaches 10,000 cm⁻¹ at 5.25 eV and 100,000 cm⁻¹ at 7.20 eV.", "The cells' own indices are 1.668, 1.620, 1.667, 1.586, and those cells' mean density is 2.404 g/cm³."]}, "run_times": ["melt and quench on the learned potential PET-MAD-S 1.6 (with VASP's single points, to correct its pressure), 6 runs (99 to 102 atoms): 7,046 to 8,603 s each on 4 vCPUs (AMD EPYC).", "r²SCAN+rVV10 relaxation in VASP, 6 runs (99 to 102 atoms): 215 to 395 s each on 16 vCPUs (AMD EPYC, Intel Xeon).", "r²SCAN response to a field in VASP, 4 runs (99 to 102 atoms): 615 to 1,383 s each on 16 vCPUs (AMD EPYC).", "r²SCAN+rVV10 force constants in VASP, 4 runs (99 to 102 atoms): 295 to 563 s each on 16 vCPUs (AMD EPYC, Intel Xeon).", "r²SCAN+rVV10 elastic constants in VASP, 6 runs (99 to 102 atoms): 548 to 1,250 s each on 16 vCPUs (AMD EPYC, Intel Xeon).", "HSE06 levels in VASP, 4 runs (99 to 102 atoms): 81 to 161 s each on 16 vCPUs (AMD EPYC, Intel Xeon).", "r²SCAN optical spectrum in VASP, 4 runs (99 to 102 atoms): 280 to 546 s each on 16 vCPUs (AMD EPYC, Intel Xeon).", "r²SCAN response to a field in VASP (again, by damped steps, as the Born charges had missed their sum rule) (102 atoms): 1,957 s on 16 vCPUs (AMD EPYC)."]}